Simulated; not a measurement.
{"formula": "KV2SbO8", "space_group": "Pnma", "property": "lattice thermal conductivity", "of": {"temperature_K": 600}, "method": {"name": "the phonons' Boltzmann equation with three-phonon, four-phonon and isotope scattering, and wave-like tunnelling between branches, on forces from r²SCAN", "program": "The DFT code, phono3py 4.13 and FourPhonon 1.3, with our own scripts for the force constants", "known_error": "In our tests near 300 K, some in PBEsol, crystals that were too anharmonic for this method or had imaginary modes came out at 0.3 to 4 times the measured value."}, "notes": ["An element's sites are numbered in the order in which the structure lists them.", "Wavevectors q are in the reciprocal axes of the conventional cell.", "The values leave out spin–orbit coupling.", "The remaining notes are on the crystal's structure and ground state.", "In a chromate or an alkali metal's vanadate, the gap in r²SCAN can be too wide, as four were by 15 to 23% in our tests."], "caution": "Some of these results are doubtful; see the notes after them.", "values": {"conductivity_W_per_m_K": null}, "structure": {"cell": {"a": 14.799, "b": 5.548, "c": 8.6}, "sites": [["K", "4c", 0.118, 0.25, 0.0554], ["V", "4c", 0.2155, 0.25, 0.4845], ["V", "4c", 0.4753, 0.25, 0.791], ["Sb", "4c", 0.3792, 0.25, 0.1793], ["O", "4c", 0.1329, 0.25, 0.3653], ["O", "4c", 0.3175, 0.25, 0.3816], ["O", "4c", 0.3863, 0.25, 0.6849], ["O", "4c", 0.45, 0.25, 0.9861], ["O", "8d", 0.04, 0.5023, 0.7672], ["O", "8d", 0.2072, 0.5087, 0.6011]], "relaxed_in": "r²SCAN", "starting_structure": "a measured one from the Crystallography Open Database"}, "ground_state": {"method": "r²SCAN", "program": "dft", "energy_above_hull_meV_per_atom": 0, "magnetic_order": "none"}, "notes_on_the_results": {"notes": ["The conductivity isn't settled, since at 600 K the calculated widths of its phonons are on average 14.5% of their frequencies, and we trust this perturbation theory only up to 8%. Without four-phonon scattering, whose calculated rates are unsure once they are so high, the mean width would be 8.6%. The fitted force constants give no imaginary phonon.", "The solution itself came to 1.02 W/(m K), as a mean over directions. That and the figures below may be far off, and count as no values. In our tests, crystals that were too anharmonic mostly came out at 0.4 to 0.9 times their measured conductivities, but CuI at 4 times. The force constants were fitted to the forces in 36 randomly displaced supercells, with Born charges found by perturbation theory with r²SCAN.", "By direction, the solution came to 0.82 W/(m K) along a, 1.41 along b and 0.82 along c.", "The heat capacity is 2.54 MJ/(m³ K). In displacements as large as classical thermal motion's, the cubic forces are 20% of the harmonic ones. The strongest bonds set that figure, which says little of a loosely held atom. Over all the modes, most of which carry little heat, the phonons' widths are on average 14.5% of their frequencies, and would be 8.6% without four-phonon scattering. Four-phonon collisions make 28% of the scattering of those that carry the heat.", "Half of the heat is carried by phonons below 105 cm⁻¹, and nine tenths below 715, in a spectrum that reaches 1060 and whose widest gap runs from 487 to 696. Half is carried by free paths of over 0.49 nm, in modes that hold 5.4% of the heat capacity. Half is carried by phonons that are faster than 2.0 km/s, and half by those that live longer than 0.26 ps. These medians follow whichever modes still carry the heat, so more scattering can raise them.", "By frequency, in steps of 100 cm⁻¹ from zero, the shares of the heat are 48, 19, 12, 8, 2, 0, 0 and 8%, with 4% above 800. By branch, counted from the lowest at each wavevector, the first 6 carry 12, 10, 6, 2, 2 and 2%, and the other 138 together 66%.", "These are the 8 modes with the largest shares of the heat on this mesh of 105 wavevectors, each with its number of equivalent wavevectors, its frequency, speed and lifetime, and their joint share: branch 1 at q = (0, 1/7, 0), ×2, 17 cm⁻¹, 2.9 km/s, 3.8 ps, 3.1%; branch 1 at q = (0, 1/7, 1/5), ×4, 33 cm⁻¹, 3.0 km/s, 2.0 ps, 2.7%; branch 2 at q = (0, 1/7, 1/5), ×4, 34 cm⁻¹, 2.6 km/s, 2.2 ps, 2.3%; branch 2 at q = (0, 1/7, 0), ×2, 25 cm⁻¹, 2.8 km/s, 3.0 ps, 2.2%; branch 1 at q = (1/3, 1/7, 0), ×4, 27 cm⁻¹, 2.6 km/s, 2.1 ps, 2.2%; branch 2 at q = (1/3, 0, 0), ×2, 23 cm⁻¹, 2.9 km/s, 2.4 ps, 1.6%; branch 2 at q = (1/3, 1/7, 0), ×4, 29 cm⁻¹, 2.3 km/s, 1.7 ps, 1.5%; branch 1 at q = (1/3, 0, 0), ×2, 21 cm⁻¹, 2.4 km/s, 2.7 ps, 1.3%. The modes nearest Γ also stand for the longer waves that the mesh misses, so their shares, and those of the lowest frequencies, depend on the mesh. The four-phonon rates are sampled at random, so the lifetime and share of a mode that is scattered mostly that way can be far off.", "It would be 20% higher without four-phonon scattering, the same with one isotope of each element, and 2% lower by relaxation times, which treat every collision as resisting the flow. Tunnelling between modes gives 76% of it, or 0.77 W/(m K), which is left out of the shares of the heat above. Our own correction for the longest sound waves, which phono3py's mesh samples poorly, gives 2% of the conductivity. In grains of 100 nm, whose walls scatter every phonon, it is 1.01 W/(m K), or 99% as much. That includes 0.77 W/(m K) of tunnelling, which was calculated again with the walls' scattering added to the modes' widths. Of the heat in those grains, tunnelling aside, half is carried below 111 cm⁻¹ and nine tenths below 715, and the lowest three branches carry 27%. With tunnelling, the conductivity within such a grain is 0.81 W/(m K) along a, 1.40 along b and 0.82 along c. Tunnelling isn't calculated again for the mean values without four-phonon scattering and with one isotope of each element, but is held at 0.77 W/(m K).", "By the fitted force constants, the lowest optical mode at Γ is 31 cm⁻¹, with 62% of its kinetic energy on O (38% on O6 and 14% on O5), 15% on K and 13% on V (13% on V1); and the lowest mode of the waves that double the cell, at q = (0, 0, 1/2), is 9 cm⁻¹, moving the atoms mostly along b, with 53% of its kinetic energy on O (33% on O6), 16% on V (13% on V1), 16% on Sb and 15% on K. Under 40 cm⁻¹ the fit can be off by tens of cm⁻¹, and can hide a weak instability. A mode can be low because its atoms are heavy, so these shares needn't show which atom is held most loosely.", "At 600 K its phonons are strongly damped. Heat then also shifts their frequencies, which is left out, and can change the value by a third or more.", "A separate calculation of its harmonic spectrum, by frozen waves, found no imaginary mode at its own wavevectors."]}, "run_times": {"this_property": ["Drawing of randomly displaced supercells: 4 s on 4 vCPUs (Intel Xeon).", "r²SCAN single point, 40 runs: from 11 s (144 atoms, 2 k-points) to 79 s (144 atoms, 2×2×2 k-mesh) on 16 vCPUs, summing to 22 min.", "r²SCAN DFPT permittivity and Born charges with their ground state (48 atoms, 12 k-points, further k-points of its own for the field's response): 36 s on 16 vCPUs (Intel Xeon).", "phono3py and FourPhonon, phonon Boltzmann transport with three-phonon scattering and randomly sampled four-phonon processes, after a fit of force constants to given forces (48 atoms, 105 three-phonon q-points): 11 min on 16 vCPUs (Intel Xeon).", "Together these used 9.1 vCPU-hours."]}}